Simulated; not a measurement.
{"formula": "NaLi2VS4", "space_group": "I-42m", "property": "orbital make-up of the electronic states", "method": {"name": "r²SCAN, with Löwdin's projections of the states", "program": "our DFT code", "known_error": "In our tests on 61 crystals, our DFT code and VASP agreed within 0.05 eV on a centre and 1 point on a share nine times in ten, but another choice of orbitals often changes a share by 10 to 60% of itself, and typically moves a centre by 0.1 eV, or by 0.3 for an early metal's d and 0.7 for a metal's p."}, "notes": ["Our DFT code projects the states on free atoms' orbitals, made orthogonal by Löwdin's method, and our own script averages over energy, so counts and shares are approximate.", "A shell's centre is the mean energy of the middle 80% of its filled states, over all its element's atoms, and its marks are the means around their 10% and 90% points. Its count includes its share of the bonds, so a formally empty shell has one too.", "Energies are from the valence-band top, and states are counted down to −17 eV. A shell may have gaps between its marks, so its centre is a mean and needn't be a level. Weight in a distant band can pull a mark far out, and the centre too.", "The shares of the highest filled and the lowest empty state are means over any states that are degenerate with them. Those within 0.3 eV can differ, since a flatter band nearby can outweigh that state.", "The rest of the states lies in shells that aren't named, such as most elements' outer s, or in no orbital, as between the atoms. Most metals' empty p shells aren't projected on, so their neighbours' counts and shares take in part of that weight.", "The remaining notes are on the crystal's structure and ground state.", "The gap in r²SCAN is typically 20 to 30% too narrow, by our tests."], "values": {"filled_shells": {"V 3d": {"electrons_per_atom": 3.6, "centre_eV": -2.23, "lower_mark_eV": null, "upper_mark_eV": -1.5}, "S 3p": {"electrons_per_atom": 4.8, "centre_eV": -1.67, "lower_mark_eV": -2.8, "upper_mark_eV": -0.3}}, "shares_within_0.3_eV_of_the_valence_band_top_percent": {"S 3p": 97, "V 3d": 1, "the rest": 2}, "shares_within_0.3_eV_of_the_conduction_band_bottom_percent": {"V 3d": 71, "S 3p": 21, "the rest": 8}, "shares_of_the_highest_filled_state_percent": {"S 3p": 98, "V 3d": 1, "the rest": 1}, "shares_of_the_lowest_empty_state_percent": {"V 3d": 78, "S 3p": 13, "the rest": 9}}, "structure": {"cell": {"a": 6.065, "c": 9.504}, "sites": [["Na", "2a", 0, 0, 0], ["Li", "4d", 0, 0.5, 0.25], ["V", "2b", 0, 0, 0.5], ["S", "8i", 0.2055, 0.2055, 0.3703]], "relaxed_in": "r²SCAN", "starting_structure": "a calculated one from the Alexandria database"}, "ground_state": {"method": "r²SCAN", "program": "our DFT code", "energy_above_hull_meV_per_atom": 21, "magnetic_order": "none"}, "notes_on_the_results": {"notes": ["Part of V 3d lies far down, among the s bands, which pull its lower mark down to −5.1 eV, so that isn't given as a value."]}, "run_times": {"this_property": ["Our DFT code, r²SCAN single point with density of states (8 atoms, 6×6×6 k-mesh, 12×12×12 k-mesh for the density of states): 17 s on 16 vCPUs (Intel Xeon)."]}}